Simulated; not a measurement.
{"material": "amorphous SiO₂/largely crystalline HfO₂ with an oxide layer of 50% B and 50% V", "family": "dipole layers between amorphous silica and largely crystalline hafnia", "design": {"dopant": "B", "codopant": "V", "share": 50}, "added_cations_1e14_per_cm2": {"B": 3.63, "V": 3.63}, "method": "Learned potentials made this structure. NEP89 quenched the two films, and PET-MAD relaxed them, and then, with every mass set to 25 u, melted the middle of the stack at 5000 K, held it at 3200 K for 4.5 ps, cooled it to 1400 K in 9 ps and then to 100 K, and relaxed it. r²SCAN in our DFT code at 500 eV (PAW, Γ point, dipole correction) then relaxed it for up to 12 steps, towards 0.12 eV/Å. Atoms tagged 0 stayed where the potentials put them, and those tagged 2 moved as one body. The undoped stacks' and crystalline oxides' values were calculated beforehand in our DFT code, with the same PAW files. A threshold shift is the vacuum step of a blank, which is the same stack with a layer of HfO₂, less this stack's.", "check_against_measurements": {"summary": "This method missed its check against measured shifts twice. At first, against the stack with no layer, only three of La, Al, Y, Mg and Sc had the right sign, where four were asked. The blank was brought in after that, and Ti, Ta, Sr and three lanthanides were tried, the last with Y standing in for them in the melt. Differences between layers were then 0.32 V off (root mean square), where 0.25 was allowed and predicting no change gives 0.44. Against the blank, ten of the 11 shifts were too negative, and two of the three measured as positive weren't reproduced. The most negative shift was about twice the largest reported for it, and for the four new elements with negative measured shifts, differences were no better than predicting none. So the check supports a large change's direction, and not its size. Most measured doses are unknown, and two values are inferred from abstracts. The other elements, and the gap, thickness and energy, are unchecked.", "properties": {"threshold shift": {"bar": "missed, with differences between layers 0.32 V off, where 0.25 was allowed and predicting no change gives 0.44, and two of three measured positive shifts not reproduced", "least_change_taken_as_resolved": "0.75 V"}}}, "limits": "There is no silicon channel, gate metal or fixed charge, and the layer was put at the interface by hand. The potentials have no explicit long-range electrostatics. PET-MAD's energies favour large dipoles more than r²SCAN's do, so it probably exaggerates differences between layers. The slab's free faces can set its gap. The melt's height is fixed by an assumed volume for each oxide, which the added thickness mostly repeats.", "zero_of_the_shifts": "The blank only adds HfO₂ to HfO₂, which should shift nothing, yet its vacuum step lies 0.26 ± 0.05 V from that of the stack with no layer, for an unknown cause. So the zero of these shifts is unsure by about that much, and those from the blank were mostly more negative than the measured ones. This layer's mean shift is negative from the blank and positive from the stack with no layer, so the calculation doesn't show which way it moves a threshold.", "cells": 119, "threshold_shift_V": {"mean": -0.164, "standard_error": 0.074}, "added_thickness_angstrom": {"mean": 2.931, "standard_error": 0.028}, "slab_gap_r2SCAN_plus_HSE06_opening_eV": {"mean": 3.196, "standard_error": 0.054}, "energy_per_cation_from_crystalline_oxide_eV": {"mean": -0.041, "standard_error": 0.031}, "single_cells_shifts_V": [0.11, -0.43, -0.67, -1.38, -1.95, -0.06, 0.48, -0.11, -1.24, 0.11, 0.67, -0.7, -0.73, 0.53, 0.33, -0.33, -0.41, -0.31, 1.11, 1.79, -0.32, 0.08, 0.74, -0.37, -0.15, 0.76, -0.14, -0.03, -0.29, -0.29, -1.31, -1.8, -0.86, 0.59, 1.07, -0.8, -0.56, -1.98, -0.28, 0.44, 2.09, -0.67, 0.19, 0.03, -0.28, 1.24, 0.79, -0.19, 0.61, -0.33, 0.62, -0.23, 0.68, -1.05, 0.85, -0.35, -1.35, 0.03, -0.79, 0.31, 0.0, -0.07, -0.87, 0.74, -0.04, 0.57, -0.07, 0.04, -1.86, -0.4, -1.43, -0.15, -0.26, -0.64, -0.68, -0.6, 0.98, 0.03, -0.88, 0.28, 1.75, 0.72, 1.01, -0.43, -2.98, 0.07, -0.83, 1.33, 0.63, -0.76, -0.95, -0.32, -0.99, -0.82, -0.34, -0.74, -0.0, 0.82, -0.36, 0.42, -1.17, 0.26, -0.51, -0.56, 0.2, 0.02, 0.05, 0.02, -0.39, -1.13, -0.15, -0.04, -0.65, 0.61, -0.31, -1.08, -0.32, 0.7, -0.5], "report": "Means over 119 cells, each ± its standard error. Learned potentials melted, quenched and relaxed them, and r²SCAN relaxed their middles further.\nLeft out: 9 because the gap was under 0.2 eV.\nThreshold shift from the blank: −0.16 ± 0.07 V. Single cells scatter by 0.81 V, with quartiles of −0.66, −0.19 and +0.32 V.\nThat is a dipole of −0.06 ± 0.03 D for each added cation, counted positive where the hafnia's side is positive.\nFrom the stack with no layer, the shift would be +0.11 ± 0.08 V. The check against measurements didn't settle which zero is better. The two zeros give opposite signs here.\nFormal ionic charges on the same atoms, with no electronic screening, would give −0.62 ± 0.36 V from the blank.\nIn 4 of the cells, HSE06 at fixed atoms moves the shift by −0.04 ± 0.01 V. That isn't included.\nNo measured shift was compared for B.\nNo measured shift was compared for V.\nB: effective coordination number 3.0, with B–O bonds of 1.37 Å. Of its oxygens, 26% also bind Si and 51% Hf. Its depths have a standard deviation of 2.0 Å.\nV: effective coordination number 3.9, with V–O bonds of 1.72 Å. Of its oxygens, 15% also bind Si and 60% Hf. Its depths have a standard deviation of 1.8 Å.\nAgainst the stack with no layer, Si–O–Si bridges change by +0.3 ± 0.2 a cell, and oxygens on just one Si by −0.6 ± 0.4. Against the blank, whose HfO₂ itself opens about two bridges, they change by +2.4 ± 0.2 and −4.8 ± 0.4.\nThickness added to the stack with no layer: +2.93 ± 0.03 Å. The melt was held 2.72 Å taller, by an assumed 37.5 Å³ for each added cation with its oxygen, so this thickness mostly repeats an input.\nGap of the whole slab: 3.20 ± 0.05 eV, against 5.09 in the blank. It is r²SCAN's mean of 2.01 eV, plus the 1.19 eV that HSE06 adds in 4 of the cells.\nIn r²SCAN the highest filled state lies 95% on O, with 43% in the two unmelted outer layers. In r²SCAN the lowest empty state lies 71% on V, 25% on O, with 0% in the two unmelted outer layers. A state's shares are as our DFT code divides it among the atoms, and another division would give other shares.\nEnergy to take in a cation from B₂O₃ (space group 152, relaxed in r²SCAN in VASP) and V₂O₅ (space group 59, relaxed in r²SCAN in VASP): −0.04 ± 0.03 eV. It includes what the fast quench leaves in the glass.\nr²SCAN's root mean square force on the melted atoms was 0.17 eV/Å before it relaxed them. The largest force left in a cell has a median of 0.11 eV/Å, and is at most 3.11.", "run_times": ["melt and quench of 2 cells with the learned potential PET-MAD, 64 runs (168 atoms): 3,073 to 8,856 s each on 4 vCPUs (AMD EPYC, Intel Xeon).", "r²SCAN relaxation in our DFT code, 128 runs (168 atoms): 133 to 904 s each on 16 vCPUs (AMD EPYC, Intel Xeon).", "HSE06 single point in our DFT code, 4 runs (168 atoms): 426 to 1,150 s each on 16 vCPUs (AMD EPYC, Intel Xeon)."]}